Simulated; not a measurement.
{"material": "amorphous Hf₂Tb₂O₇ on monolayer MoS₂", "family": "amorphous insulators on monolayer channels", "design": {"channel": "MoS2", "host": "Hf", "guest": "Tb", "share": 0.5, "nitrogen": 0}, "what": "one periodic stack of amorphous Hf₂Tb₂O₇ and monolayer MoS₂, with two interfaces", "formula": "Hf20Mo12Tb20H8O74S24", "method": "A stack is periodic, with one perfect trigonal prismatic sheet of 12 formula units between the two faces of a film of the insulator. The film was melted and quenched alone by the learned potential PET-MAD, with every mass set to 25 u, and four hydrogens on each face, which extra anions balance (two H₂O in an oxide). Restraints kept it within 21 Å, the anions apart, and each hydrogen on an anion near its face. That potential, with D3's dispersion, laid the sheet on the film and set the stack's height. Then r²SCAN+rVV10 relaxed its atoms for up to about eight steps at Γ, and r²SCAN at one other k-point lined up the sheet and the film's middle by the potentials at their atoms. The insulator's edges are medians over 6 cells of the glass alone, which PET-MAD quenched and r²SCAN relaxed. They are from PBE0 with 1/ε∞ of exact exchange, in one snapshot of PET-MAD's zero-point and 300 K vibrations. The sheet is cut from the 2H crystal, as r²SCAN+rVV10 relaxes that. Its edges are the free sheet's in HSE06, each moved as spin–orbit coupling moves r²SCAN's. The code is our DFT code, but for the crystal, the spin–orbit shifts and the glass's ε∞, which are VASP's.", "check_against_measurements": {"summary": "This method failed its check, against 20 barriers for holes by photoemission on MoS₂ and WS₂ of one or more layers. A change of insulator was 1.31 eV off (root mean square), where 0.5 was allowed and predicting no change gives 1.28. The values were 1.0 eV off, and the worst, one each of TiO₂ and ZnO, 2.5 eV. Three changes of channel on silica were 0.95 eV off, against 0.57. Six conduction edges by internal photoemission were from 0.4 eV too low to 1.4 eV too high. These figures are from before hydrogen was tethered to the anions in the melt. The channel's gap, which the barrier for electrons subtracts, is unchecked, as are the density, the permittivity and the bonds.", "properties": {}}, "known_limit": "Where our DFT code holds a lanthanide's 4f shell in the core, it uses pslibrary's PAW files with an added f projector. That projector was set by agreement with VASP, so a repeat in VASP isn't wholly independent.", "caveats": ["The barriers rest on the dipoles of the film's faces, which the potential and the assumed amount of hydrogen set, and the standard errors leave that out. The potential feels no long-range field, and nothing keeps a film unpolarised. So a stack's barriers are for the film's middle, between faces whose own can differ by 2 eV. An insulator that is grown on a sheet may meet it quite differently, and its screening of the sheet's gap isn't included.", "A stack has a gap if r²SCAN gives it over 0.3 eV at its one k-point. The others are averaged in, and the mean is unsound if they are the majority.", "The learned potential treated Tb as Y. DFT has Tb with its 4f shell in the core, so the edges leave out any 4f levels.", "By our own rule, a cell is partly crystallised if its cations' strongest Bragg peak is over half a perfect crystal's. Glassy ones have 0.15 to 0.4 of it, and some lie between.", "The hybrid's gaps of these glasses can miss those of real films by about 2 eV either way. Silica's is 9.9 eV against a measured 8.9 (Afanas'ev and Stesmans, 2000).", "The quick quench leaves defects in some films, such as molecules of water, or silicon with under four anions."], "against_photoemission": "This very pair wasn't compared. In the check's Hf₀.₆₄Al₀.₃₆O₁.₈₂ on multilayer MoS₂, the barrier for holes is 0.34 eV below one group's measured value. In the check's HfO₂ on multilayer MoS₂, the barrier for holes is 0.19 eV above the median of 2 series of measurements (whose values span 0.2 eV). This design may miss by another amount.", "this_stack": {"electron_barrier_ev": 3.308, "hole_barrier_ev": 0.617, "r2scan_gap_at_one_k_point_ev": 1.547}, "mean_of_all_stacks": {"electron_barrier_ev": 3.179, "hole_barrier_ev": 0.745, "percent_with_a_gap": 100.0}, "partly_crystallised": false, "strongest_bragg_peak_of_the_cations": 0.288, "closest_pair_across_without_hydrogen": {"atoms": "S–O", "angstrom": 2.94}, "hydrogens_on_no_anion": 0, "oxygens_with_two_or_more_hydrogens": 0, "quench_ps": 13.8, "structure_from_learned_potential": {"lattice_angstrom": [[11.0, 0.0, 0.0], [-5.5, 9.526, 0.0], [0.0, 0.0, 24.256]], "sites_fractional": [["Mo", 0.1498, 0.6565, 0.0608], ["S", 0.8177, 0.3234, 0.9984], ["S", 0.8196, 0.326, 0.1272], ["Mo", 0.3169, 0.9897, 0.0617], ["S", 0.9833, 0.6565, 0.9971], ["S", 0.9851, 0.6577, 0.1254], ["Mo", 0.1503, 0.1569, 0.0613], ["S", 0.8183, 0.8248, 0.9975], ["S", 0.8186, 0.8229, 0.1257], ["Mo", 0.3179, 0.493, 0.0609], ["S", 0.984, 0.1574, 0.9976], ["S", 0.9862, 0.1587, 0.1263], ["Mo", 0.4829, 0.8225, 0.0619], ["S", 0.1495, 0.4895, 0.9971], ["S", 0.1508, 0.4921, 0.1255], ["Mo", 0.4863, 0.3259, 0.0619], ["S", 0.1514, 0.9907, 0.9971], ["S", 0.1499, 0.9892, 0.1253], ["Mo", 0.6521, 0.6583, 0.0615], ["S", 0.3188, 0.3246, 0.9976], ["S", 0.319, 0.3278, 0.1243], ["Mo", 0.8207, 0.9908, 0.0625], ["S", 0.4857, 0.6585, 0.9967], ["S", 0.4851, 0.6582, 0.1258], ["Mo", 0.6528, 0.1592, 0.0635], ["S", 0.3181, 0.8245, 0.9972], ["S", 0.3143, 0.8212, 0.1249], ["Mo", 0.8184, 0.4908, 0.062], ["S", 0.4862, 0.1579, 0.9986], ["S", 0.4827, 0.158, 0.1265], ["Mo", 0.9838, 0.8231, 0.0612], ["S", 0.6524, 0.4915, 0.9976], ["S", 0.6524, 0.4927, 0.1259], ["Mo", 0.9842, 0.3238, 0.0621], ["S", 0.6523, 0.9912, 0.0005], ["S", 0.6524, 0.9901, 0.1259], ["O", 0.4515, 0.3893, 0.3635], ["Tb", 0.106, 0.076, 0.3092], ["O", 0.7188, 0.4466, 0.4814], ["Tb", 0.6874, 0.8317, 0.4912], ["O", 0.2609, 0.9968, 0.3073], ["O", 0.209, 0.4352, 0.4734], ["O", 0.7978, 0.5497, 0.7904], ["O", 0.6195, 0.9035, 0.3294], ["O", 0.0098, 0.8425, 0.3533], ["O", 0.4437, 0.7276, 0.7629], ["O", 0.7697, 0.1935, 0.3737], ["Hf", 0.5725, 0.0234, 0.3822], ["Tb", 0.5107, 0.6189, 0.8128], ["O", 0.0613, 0.0108, 0.6358], ["O", 0.2394, 0.1831, 0.7453], ["O", 0.3744, 0.8376, 0.3799], ["Tb", 0.3028, 0.7056, 0.6086], ["O", 0.3715, 0.6605, 0.5252], ["Tb", 0.2264, 0.9612, 0.6594], ["O", 0.7295, 0.8244, 0.6864], ["O", 0.1936, 0.885, 0.4404], ["Hf", 0.4208, 0.1087, 0.258], ["O", 0.4492, 0.9518, 0.2292], ["O", 0.9156, 0.9458, 0.2592], ["O", 0.2875, 0.9599, 0.743], ["Tb", 0.2633, 0.3002, 0.66], ["Hf", 0.2186, 0.5564, 0.7389], ["O", 0.1088, 0.9024, 0.8261], ["O", 0.6878, 0.8089, 0.8412], ["O", 0.924, 0.7061, 0.5805], ["Tb", 0.6871, 0.2146, 0.5017], ["O", 0.465, 0.4663, 0.6059], ["Hf", 0.4416, 0.9069, 0.7442], ["O", 0.9052, 0.989, 0.4748], ["O", 0.3987, 0.1851, 0.6527], ["O", 0.2209, 0.309, 0.3151], ["O", 0.5096, 0.263, 0.7995], ["Hf", 0.181, 0.8099, 0.351], ["O", 0.7119, 0.3209, 0.6959], ["O", 0.7684, 0.3663, 0.5903], ["Hf", 0.5784, 0.1936, 0.6248], ["O", 0.2079, 0.699, 0.2927], ["O", 0.5211, 0.7634, 0.6229], ["O", 0.5834, 0.5998, 0.5107], ["O", 0.9155, 0.3903, 0.2746], ["Hf", 0.3698, 0.4744, 0.5304], ["O", 0.7211, 0.5928, 0.6496], ["O", 0.4218, 0.9781, 0.8255], ["O", 0.9236, 0.7319, 0.4663], ["O", 0.128, 1.0, 0.5163], ["O", 0.7772, 0.5083, 0.3737], ["Tb", 0.0169, 0.7032, 0.7756], ["O", 0.9245, 0.0213, 0.3724], ["Hf", 0.0212, 0.9326, 0.4284], ["Tb", 0.6098, 0.5191, 0.4245], ["O", 0.3915, 0.3564, 0.4698], ["Tb", 0.3443, 0.1301, 0.4757], ["O", 0.0872, 0.5301, 0.6098], ["Hf", 0.5501, 0.6245, 0.6669], ["Tb", 0.7336, 0.3401, 0.3154], ["O", 0.543, 0.1293, 0.3193], ["O", 0.5165, 0.1286, 0.4392], ["O", 0.274, 0.7467, 0.6957], ["Tb", 0.759, 0.8199, 0.3289], ["O", 0.1797, 0.6617, 0.8076], ["O", 0.537, 0.5173, 0.74], ["Tb", 0.6676, 0.4914, 0.5618], ["Tb", 0.8785, 0.2506, 0.7266], ["O", 0.2283, 0.181, 0.8535], ["O", 0.2419, 0.8593, 0.5826], ["O", 0.6762, 0.0839, 0.8805], ["O", 0.8555, 0.138, 0.6554], ["O", 0.5423, 0.3285, 0.2608], ["O", 0.3239, 0.5596, 0.3727], ["Tb", 0.0389, 0.4078, 0.5338], ["O", 0.3042, 0.5172, 0.2495], ["O", 0.1873, 0.3154, 0.5747], ["O", 0.9423, 0.1588, 0.8052], ["O", 0.6656, 0.0321, 0.762], ["Hf", 0.086, 0.7951, 0.525], ["Hf", 0.6391, 0.4089, 0.7509], ["O", 0.2722, 0.1764, 0.2366], ["Tb", 0.4214, 0.7291, 0.303], ["Hf", 0.3138, 0.0958, 0.8049], ["O", 0.3331, 0.5302, 0.6773], ["O", 0.0011, 0.7644, 0.691], ["O", 0.007, 0.5037, 0.7285], ["Hf", 0.6837, 0.9665, 0.6316], ["O", 0.1109, 0.3322, 0.7229], ["O", 0.523, 0.0065, 0.6712], ["O", 0.7957, 0.8991, 0.5806], ["Hf", 0.156, 0.2602, 0.7981], ["Tb", 0.1057, 0.461, 0.3128], ["O", 0.0867, 0.6206, 0.4983], ["O", 0.9009, 0.1897, 0.5177], ["O", 0.5131, 0.232, 0.55], ["Hf", 0.8804, 0.8157, 0.6427], ["Tb", 0.2694, 0.6565, 0.4425], ["O", 0.0808, 0.6064, 0.3865], ["Hf", 0.8914, 0.1571, 0.4254], ["Hf", 0.4292, 0.4217, 0.2852], ["Hf", 0.7499, 0.0042, 0.827], ["O", 0.6897, 0.7404, 0.4124], ["Tb", 0.0055, 0.0882, 0.5563], ["Hf", 0.9088, 0.5432, 0.4368], ["O", 0.0577, 0.3092, 0.3875], ["O", 0.2776, 0.4686, 0.8074], ["O", 0.5652, 0.6278, 0.2923], ["Hf", 0.2578, 0.3509, 0.4008], ["Tb", 0.9178, 0.5357, 0.6491], ["O", 0.8949, 0.3626, 0.4594], ["O", 0.19, 0.133, 0.4096], ["O", 0.6287, 0.0667, 0.5758], ["O", 0.6707, 0.0042, 0.4521], ["H", 0.2893, 0.5291, 0.2111], ["H", 0.5301, 0.9708, 0.2066], ["H", 0.9041, 0.9262, 0.2204], ["H", 0.2559, 0.1993, 0.2001], ["H", 0.6704, 0.0727, 0.9201], ["H", 0.5043, 0.022, 0.8494], ["H", 0.2448, 0.7182, 0.8359], ["H", 0.0674, 0.9239, 0.8568]]}, "structure_after_r2scan": {"lattice_angstrom": [[11.0, 0.0, 0.0], [-5.5, 9.526, 0.0], [0.0, 0.0, 24.256]], "sites_fractional": [["Mo", 0.1008, 0.638, 0.0524], ["S", 0.7677, 0.3054, 0.9883], ["S", 0.7679, 0.305, 0.1172], ["Mo", 0.2678, 0.9712, 0.0524], ["S", 0.9342, 0.6373, 0.9877], ["S", 0.9342, 0.638, 0.1169], ["Mo", 0.1011, 0.1379, 0.0519], ["S", 0.7682, 0.8043, 0.9875], ["S", 0.7681, 0.8045, 0.1166], ["Mo", 0.2671, 0.4714, 0.0521], ["S", 0.9348, 0.1383, 0.9874], ["S", 0.9348, 0.1377, 0.1166], ["Mo", 0.433, 0.8041, 0.0527], ["S", 0.1004, 0.4712, 0.9878], ["S", 0.1006, 0.4712, 0.1169], ["Mo", 0.4344, 0.3052, 0.0518], ["S", 0.1013, 0.971, 0.9876], ["S", 0.1002, 0.9706, 0.1163], ["Mo", 0.6012, 0.6383, 0.052], ["S", 0.2676, 0.3052, 0.9875], ["S", 0.2675, 0.3051, 0.1161], ["Mo", 0.7688, 0.971, 0.0519], ["S", 0.4338, 0.6381, 0.9877], ["S", 0.4342, 0.6379, 0.1166], ["Mo", 0.6012, 0.1385, 0.0527], ["S", 0.2672, 0.8044, 0.9879], ["S", 0.2668, 0.8044, 0.1171], ["Mo", 0.7675, 0.4714, 0.0525], ["S", 0.4347, 0.138, 0.9878], ["S", 0.4344, 0.1393, 0.1166], ["Mo", 0.9343, 0.8041, 0.052], ["S", 0.6013, 0.4718, 0.9875], ["S", 0.6006, 0.4718, 0.1166], ["Mo", 0.9341, 0.3045, 0.0524], ["S", 0.5994, 0.9696, 0.9892], ["S", 0.6028, 0.9709, 0.1162], ["O", 0.4665, 0.3989, 0.3681], ["Tb", 0.1126, 0.0768, 0.312], ["O", 0.7348, 0.4504, 0.486], ["Tb", 0.6939, 0.8395, 0.4966], ["O", 0.2708, 0.0024, 0.3132], ["O", 0.2239, 0.4406, 0.4761], ["O", 0.8274, 0.5677, 0.7873], ["O", 0.6319, 0.9142, 0.3303], ["O", 0.0182, 0.8467, 0.3567], ["O", 0.4778, 0.7239, 0.752], ["O", 0.7819, 0.2023, 0.3746], ["Hf", 0.5841, 0.033, 0.3835], ["Tb", 0.5212, 0.618, 0.8152], ["O", 0.0771, 0.0151, 0.6399], ["O", 0.2592, 0.1858, 0.7487], ["O", 0.3869, 0.844, 0.3831], ["Tb", 0.3197, 0.7138, 0.6108], ["O", 0.3875, 0.6671, 0.5276], ["Tb", 0.2448, 0.9659, 0.6634], ["O", 0.7463, 0.8314, 0.6913], ["O", 0.2035, 0.8867, 0.4434], ["Hf", 0.42, 0.1123, 0.2598], ["O", 0.4631, 0.9799, 0.2182], ["O", 0.9207, 0.9514, 0.2608], ["O", 0.2961, 0.9561, 0.7491], ["Tb", 0.2836, 0.3042, 0.6615], ["Hf", 0.2355, 0.5557, 0.738], ["O", 0.1401, 0.9119, 0.8347], ["O", 0.6839, 0.8137, 0.849], ["O", 0.9317, 0.7057, 0.5847], ["Tb", 0.701, 0.2194, 0.5054], ["O", 0.4806, 0.4714, 0.6098], ["Hf", 0.4506, 0.8996, 0.7493], ["O", 0.9141, 0.9947, 0.4782], ["O", 0.4189, 0.1912, 0.6576], ["O", 0.2364, 0.3098, 0.3162], ["O", 0.5371, 0.2755, 0.8015], ["Hf", 0.1903, 0.815, 0.3551], ["O", 0.7337, 0.3255, 0.6992], ["O", 0.7847, 0.3694, 0.5937], ["Hf", 0.5958, 0.1967, 0.6285], ["O", 0.2205, 0.7081, 0.2953], ["O", 0.5389, 0.7669, 0.6242], ["O", 0.5983, 0.6057, 0.5151], ["O", 0.9246, 0.3987, 0.2763], ["Hf", 0.3856, 0.4802, 0.534], ["O", 0.7341, 0.5962, 0.6577], ["O", 0.458, 0.9982, 0.8272], ["O", 0.9325, 0.7353, 0.4695], ["O", 0.1347, 0.0002, 0.5191], ["O", 0.7903, 0.5143, 0.3774], ["Tb", 0.0579, 0.7229, 0.7767], ["O", 0.9355, 0.0273, 0.3759], ["Hf", 0.0296, 0.9373, 0.4323], ["Tb", 0.6262, 0.5276, 0.4297], ["O", 0.4058, 0.3612, 0.474], ["Tb", 0.3562, 0.1344, 0.4807], ["O", 0.1035, 0.5356, 0.6143], ["Hf", 0.5626, 0.633, 0.6734], ["Tb", 0.7416, 0.3458, 0.3178], ["O", 0.5531, 0.131, 0.3173], ["O", 0.5289, 0.1382, 0.4404], ["O", 0.2817, 0.7482, 0.6989], ["Tb", 0.7714, 0.8278, 0.3323], ["O", 0.2503, 0.707, 0.8032], ["O", 0.5429, 0.5115, 0.7434], ["Tb", 0.684, 0.4988, 0.5675], ["Tb", 0.8964, 0.2523, 0.7302], ["O", 0.2571, 0.1954, 0.8564], ["O", 0.253, 0.8642, 0.5848], ["O", 0.7196, 0.1197, 0.8785], ["O", 0.8723, 0.1438, 0.6573], ["O", 0.5321, 0.3295, 0.26], ["O", 0.3361, 0.5629, 0.3749], ["Tb", 0.0532, 0.4118, 0.5375], ["O", 0.3141, 0.5207, 0.2524], ["O", 0.2016, 0.3199, 0.577], ["O", 0.9624, 0.1541, 0.8066], ["O", 0.6825, 0.0303, 0.763], ["Hf", 0.0939, 0.7973, 0.5286], ["Hf", 0.664, 0.4219, 0.7516], ["O", 0.2481, 0.1313, 0.2292], ["Tb", 0.4318, 0.7326, 0.3098], ["Hf", 0.3401, 0.107, 0.8077], ["O", 0.3419, 0.5334, 0.6748], ["O", 0.0213, 0.771, 0.6936], ["O", 0.0283, 0.508, 0.7347], ["Hf", 0.6967, 0.9684, 0.638], ["O", 0.13, 0.3329, 0.7253], ["O", 0.528, 0.0028, 0.676], ["O", 0.8101, 0.9028, 0.5859], ["Hf", 0.1754, 0.264, 0.8004], ["Tb", 0.1151, 0.467, 0.3159], ["O", 0.097, 0.6241, 0.5015], ["O", 0.9084, 0.1932, 0.5215], ["O", 0.5272, 0.2343, 0.5546], ["Hf", 0.8958, 0.8203, 0.6471], ["Tb", 0.2822, 0.6624, 0.4458], ["O", 0.0927, 0.6092, 0.3889], ["Hf", 0.9022, 0.1643, 0.428], ["Hf", 0.4425, 0.4359, 0.291], ["Hf", 0.7673, 0.0086, 0.829], ["O", 0.698, 0.7494, 0.4168], ["Tb", 0.0161, 0.0923, 0.5605], ["Hf", 0.9213, 0.5465, 0.4404], ["O", 0.0719, 0.3127, 0.3891], ["O", 0.2874, 0.4761, 0.8103], ["O", 0.5802, 0.6392, 0.295], ["Hf", 0.2699, 0.353, 0.4046], ["Tb", 0.933, 0.539, 0.6544], ["O", 0.9101, 0.3655, 0.4607], ["O", 0.2014, 0.1381, 0.4139], ["O", 0.6414, 0.0667, 0.5807], ["O", 0.6825, 0.0138, 0.4533], ["H", 0.3184, 0.5515, 0.215], ["H", 0.5578, 0.9978, 0.2228], ["H", 0.9207, 0.934, 0.2221], ["H", 0.2528, 0.1981, 0.2023], ["H", 0.6716, 0.0898, 0.9134], ["H", 0.5507, 0.0617, 0.8423], ["H", 0.265, 0.6952, 0.8415], ["H", 0.1006, 0.933, 0.8662]]}, "definitions": "The barrier for holes is the channel's valence edge less the insulator's, and that for electrons is the insulator's conduction edge less the channel's. By our own rule, the glass's valence edge passes over one filled level for every 20 anions, which in oxides usually puts it 0.2 to 0.7 eV under the highest, and with nitrogen can put it further. Its conduction edge passes over up to as many empty levels that are spread over fewer than ten atoms.", "run_times": ["r²SCAN and HSE06 on the channel in our DFT code, 2 runs (3 to 12 atoms): 8 to 30 s each on 16 vCPUs (AMD EPYC, Intel Xeon).", "melt, quench and vibrations of the glass with PET-MAD, 6 runs (99 atoms): 1,661 to 1,949 s each on 4 vCPUs (AMD EPYC).", "r²SCAN relaxation of the glass in our DFT code, 6 runs (99 atoms): 117 to 983 s each on 16 vCPUs (AMD EPYC, Intel Xeon).", "levels of the glass in our DFT code, once with HSE06 and twice with dielectric-dependent PBE0, 6 runs (99 atoms): 325 to 671 s each on 16 vCPUs (AMD EPYC, Intel Xeon).", "melt and quench of the film with PET-MAD, 16 runs (122 atoms): 697 to 2,411 s each on 4 vCPUs (AMD EPYC, Intel Xeon).", "relaxation of the sheet on the film with PET-MAD and D3, 16 runs (158 atoms): 283 to 1,664 s each on 4 vCPUs (AMD EPYC, Intel Xeon).", "r²SCAN+rVV10 relaxation of the stack in our DFT code, 16 runs (158 atoms): 76 to 209 s each on 16 vCPUs (AMD EPYC)."]}